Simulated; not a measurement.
{"formula": "SrVO(PO4)", "space_group": "C2/c", "property": "magnetocrystalline anisotropy and orbital moments", "method": {"name": "r²SCAN with spin–orbit coupling, in the projected form, by second variation, without the spins' canting", "program": "dft", "known_error": "Our tests hardly cover such a crystal, and so don't give its error. r²SCAN has no unique form for spins that can tilt. On 60 random magnets with small cells, in the DFT code but with older PAW data and coarser k-meshes, the spin–orbit part in its multicollinear form, which we trust less, differed from the projected form's by a median of 21%, and had the other sign for 6."}, "notes": ["These values belong to the calculated collinear order, which may well not be the real one, and another order would have others.", "The anisotropy is for 0 K, and includes the dipolar energy. We haven't tested the orbital moments against measurements.", "An element's sites are numbered as they come in the structure.", "The remaining notes are on the crystal's structure and ground state.", "In our tests on oxides, the gap in r²SCAN with a U missed measured ones by 0.5 eV on average, and was about as often too wide as too narrow.", "r²SCAN+U can choose the wrong magnetic order, or give one to a crystal that really has none."], "caution": "Some of these results are doubtful; see the notes after them.", "structure": {"cell": {"a": 6.713, "b": 8.987, "c": 7.021, "beta": 112.97}, "sites": [["Sr", "4e", 0, 0.3315, 0.25], ["V", "4a", 0, 0, 0], ["P", "4e", 0, 0.6834, 0.25], ["O", "4e", 0, 0.0635, 0.25], ["O", "8f", 0.0988, 0.2186, 0.6275], ["O", "8f", 0.1723, 0.4187, 0.9063]], "relaxed_in": "r²SCAN+U (U = 1 eV on V)", "starting_structure": "a calculated one from the Alexandria database"}, "values": {"anisotropy_constant_MJ_per_m3": 0.048, "anisotropy_energy_meV_per_magnetic_atom": 0.029, "easy_axis": "[−0.37 0 1]", "hard_axis": "b", "direction_is_clear_of_the_known_error": false, "spin_magnetisation_T": 0.24, "orbital_moments_μB": {"spins along [−0.37 0 1]": {"V": -0.033, "O1": 0.002}, "spins along [1 0 0.62]": {"V": -0.025, "O1": 0.0}}}, "ground_state": {"method": "r²SCAN+U", "program": "dft", "energy_above_hull_meV_per_atom": 31, "magnetic_order": "ferromagnetic", "kind_of_order_is_decided_in_this_method": false}, "notes_on_the_results": {"notes": ["These values may be far off, even in sign, since it is an insulator whose V has 1 of one spin's d orbitals, and none of the other's, over 80% full.", "Spin–orbit coupling is added to the collinear state by second variation. In r²SCAN the spin moments within atomic spheres are V 1.47, O1 −0.08 μB. This calculation leaves out the U, so its moments and gap differ from the ground state's. Without spin–orbit coupling, and on a rough k-mesh, the gap is about 0.3 eV.", "The easiest direction comes out as [−0.37 0 1]. Spins along [1 0 0.62] cost 0.0295 meV per magnetic atom more, and along b, the hardest, 0.0642. The barrier between the first two is K = 0.048 MJ/m³, to within about 0.031 from the k-points and their smearing. K is too near its error, so which direction is easier isn't settled.", "In meV per magnetic atom, the energy along [1 0 0.62] less that along [−0.37 0 1] is made of +0.0231 from spin–orbit coupling in second variation and +0.0064 from the dipolar fields between the atoms (without a sample's shape). Half the change in each element's spin–orbit energy is Sr −0.0028, V +0.0172, P +0.0001, O +0.0084. That splits what two elements cause together equally between them, and would add up to the first part if second order were exact.", "Orbital moments are means over a site's atoms, projected on orthogonalised (Löwdin) atomic orbitals, in second variation, and positive where parallel to the atom's spin.", "The anisotropy field 2|K|/M would be 0.51 T and the hardness 1.03, but no field, magnetic hardness or energy product is given as a value, since K's sign isn't settled.", "The dipolar part is summed over the spin density of the run without spin–orbit coupling. It leaves out each atom's field on itself, taking an atom to be all the points that lie nearest to it. With touching spheres as the atoms, it would be −0.0002 meV per magnetic atom, in place of +0.0064.", "In its projected form, r²SCAN sees the spin density only along the direction that is being tested, so a tilt of the spins away from that direction has no exchange field. Symmetry lets the spins cant when they lie along some of these directions. The projected form leaves out the energy of that canting, which can exceed the whole anisotropy, and reverse its sign. Second variation in the multicollinear form, which includes canting but can also give an ion a false anisotropy, above all one of spin ½, would make the whole energy along [1 0 0.62] less that along [−0.37 0 1] −0.0227 meV per magnetic atom, in place of +0.0295, and [1 0 0.39] the easiest direction.", "The finest k-mesh has 672 points, with a smearing of 0.05 eV. The directions are compared by their free energies at that smearing. The PAW data and the cutoff, of 594 eV, are the defaults of the DFT code.", "The remaining notes are on the crystal's structure and ground state.", "The magnetic order is undecided, since the lowest states are too close to rank with confidence."]}, "run_times": {"this_property": ["r²SCAN single point (16 atoms, 84 k-points, spin-polarised): 61 s on 4 vCPUs (Intel Xeon).", "NumPy and SciPy, dipolar sum over the spin density: 16 s on 4 vCPUs (Intel Xeon).", "r²SCAN single point with force-theorem magnetic anisotropy, continued from the converged state, 2 runs (16 atoms, 84 k-points, 672-point k-mesh for the non-self-consistent bands, spin-polarised): 4.9 to 5.9 min each on 4 vCPUs (Intel Xeon).", "Together these used 48 vCPU-minutes."]}}